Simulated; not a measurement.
{"formula": "Ba(BF4)2", "space_group": "C2/m", "property": "spin–orbit splittings at the band edges", "method": {"name": "r²SCAN with spin–orbit coupling", "program": "dft", "known_error": "In our tests on 11 semiconductors with no atom heavier than tellurium, r²SCAN's split-off energies were typically 5% under the measured ones (in Carrier and Wei, arXiv:cond-mat/0403409), while its gaps are usually too narrow, and its spin splittings have had only one test against measurement (Sakano et al., arXiv:1205.3005)."}, "notes": ["The bands, and so the gap, were made self-consistent with spin–orbit coupling, with no atom moved.", "The crystal has an inversion, which with time reversal keeps every level twofold, so no band's spins are split.", "Coordinates of k are in the reciprocal axes of the conventional cell.", "The remaining notes are on the crystal's structure and ground state.", "The gap of a halide in r²SCAN is typically 25 to 35% too narrow, by our tests."], "values": {"r²SCAN_gap_without_the_coupling_eV": 9.16, "r²SCAN_gap_with_the_coupling_eV": 9.16, "valence_top_at": "near k = (0.12, 0, −0.4)", "conduction_bottom_at": "Γ", "valence_spin_splitting_meV": 0, "valence_spin_splitting_coefficient_α_eV_Å": 0, "conduction_spin_splitting_meV": 0, "conduction_spin_splitting_coefficient_α_eV_Å": 0}, "structure": {"cell": {"a": 12.536, "b": 5.024, "c": 4.749, "beta": 112.01}, "sites": [["Ba", "2a", 0, 0, 0], ["B", "4i", 0.348, 0, 0.2876], ["F", "4i", 0.2292, 0, 0.1423], ["F", "4i", 0.4003, 0, 0.0691], ["F", "8j", 0.1153, 0.2711, 0.5342]], "relaxed_in": "r²SCAN", "starting_structure": "a measured one from the Crystallography Open Database"}, "ground_state": {"method": "r²SCAN", "program": "dft", "energy_above_hull_meV_per_atom": 0, "magnetic_order": "none"}, "notes_on_the_results": {"notes": ["Without the coupling, neither edge is a threefold level that lies clear of the other bands, so no split-off energy is given."]}, "run_times": {"this_property": ["r²SCAN+SOC single point with band energies (11 atoms, 64 k-points, with a search for the band edges): 90 s on 16 vCPUs (Intel Xeon)."]}}